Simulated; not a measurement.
{"formula": "Mg4MnSe5", "space_group": "I-4", "property": "phonon spectrum", "method": {"name": "harmonic phonons by finite displacements in r²SCAN+rVV10", "program": "The DFT code for the forces and phonopy 4.13 for the dynamical matrices, with our own scripts for the force constants, their interpolation and the sums", "known_error": "In our tests of r²SCAN on magnetic insulators, mostly with a U, the highest optical frequency at Γ, without any longitudinal shift, was typically 1% from the measured one and at worst 35% (17 crystals), and the entropy, which lacks the spins' part, up to 22% too low (4). Those tests had phonopy's usual interpolation, and not this one, which hasn't been tested against measurement. It's least sure for the softest sound waves, which it can make too stiff or too soft, and so for the displacements, above all in layers, chains or molecules."}, "notes": ["The force constants are from frozen waves at 8 distinct wavevectors, on a superlattice that is at least 11 Å across.", "Its magnetic state has less symmetry than its space group, as has any distortion that comes with it, which can split modes, and where it makes two kinds of one named point, the softer is listed.", "The LO–TO splitting is from Born charges and ε∞ found by perturbation theory with PBEsol+U, on the crystal as relaxed in PBEsol+U, with a U of 3.9 eV on Mn, so the longitudinal modes and the highest frequency are less sure than the rest.", "The optical frequencies at Γ are without the shift of the longitudinal modes.", "The sums over the modes are given whether or not the crystal survives to each temperature, and leave out anharmonicity, thermal expansion and the spins' part.", "An instability between the calculated wavevectors could be missed, as could a weak one to a uniform strain.", "The Debye temperature is that of a Debye spectrum with the same mean frequency, and can lie far from the usual one, which rests on the sound waves.", "Wavevectors q are in the reciprocal axes of the conventional cell. After ≡ comes the shortest equivalent one.", "The remaining notes are on the crystal's structure and ground state.", "Without a U, the gap in r²SCAN+rVV10 of a compound with moments on an open d shell can be several times too narrow.", "r²SCAN+rVV10 can choose the wrong magnetic order, or give one to a crystal that really has none."], "caution": "The crystal's structure or ground state is in some doubt; see the notes after the results.", "structure": {"cell": {"a": 9.348, "c": 5.913}, "sites": [["Mg", "8g", 0.1002, 0.2994, 0.4993], ["Mn", "2a", 0, 0, 0], ["Se", "2c", 0, 0.5, 0.25], ["Se", "8g", 0.0988, 0.8013, 0.7525]], "relaxed_in": "r²SCAN+rVV10", "starting_structure": "a calculated one, made by putting other elements into a structure from the Materials Project or the Crystallography Open Database and relaxing it with the learned potential PET-OMat"}, "values": {"has_imaginary_modes": false, "highest_frequency_cm-1": 331, "optical_frequencies_at_gamma_cm-1": [81, 81, 84, 87, 96, 101, 101, 104, 156, 157, 157, 162, 215, 215, 216, 270, 272, 274, 274, 277, 278, 278, 278, 287, 287, 292, 298], "highest_longitudinal_frequency_at_gamma_cm-1": 331, "frequencies_at_zone_boundary_cm-1": {"q = (1/2, 1/2, 0)": [46, 48, 61, 62, 75, 78, 79, 82, 103, 106, 107, 110, 161, 163, 173, 215, 216, 221, 270, 271, 271, 274, 274, 275, 277, 285, 292, 303, 318, 330], "q = (1/2, 0, 1/2)": [53, 53, 55, 58, 70, 73, 75, 77, 101, 103, 129, 133, 156, 157, 168, 216, 217, 219, 272, 273, 273, 275, 276, 277, 278, 288, 290, 297, 309, 317], "q = (0, 0, 1) ≡ (1, 0, 0)": [65, 65, 66, 71, 73, 77, 77, 80, 80, 80, 134, 134, 135, 139, 173, 217, 219, 219, 270, 271, 271, 271, 273, 273, 274, 302, 302, 308, 323, 323]}, "dispersion_cm-1": {"(ζ, 0, 0)": {"ζ = 0": [0, 0, 0, 81, 81, 84, 87, 96, 101, 101, 104, 156, 157, 157, 162, 215, 216, 220, 270, 272, 274, 276, 277, 278, 278, 284, 287, 292, 298, 331], "ζ = 1/2*": [38, 43, 60, 72, 74, 77, 82, 88, 93, 97, 100, 142, 149, 164, 167, 216, 218, 220, 270, 270, 272, 273, 274, 276, 279, 290, 295, 300, 315, 327], "ζ = 1": [65, 65, 66, 71, 73, 77, 77, 80, 80, 80, 134, 134, 135, 139, 173, 217, 219, 219, 270, 271, 271, 271, 273, 273, 274, 302, 302, 308, 323, 323]}, "(ζ, ζ, 0)": {"ζ = 0": [0, 0, 0, 81, 81, 84, 87, 96, 101, 101, 104, 156, 157, 157, 162, 215, 216, 220, 270, 272, 274, 276, 277, 278, 278, 284, 287, 292, 298, 331], "ζ = 1/4*": [23, 34, 55, 68, 72, 81, 83, 88, 95, 101, 110, 139, 158, 163, 168, 215, 216, 221, 270, 272, 273, 274, 276, 277, 278, 283, 289, 298, 309, 330], "ζ = 1/2": [46, 48, 61, 62, 75, 78, 79, 82, 103, 106, 107, 110, 161, 163, 173, 215, 216, 221, 270, 271, 271, 274, 274, 275, 277, 285, 292, 303, 318, 330]}, "(0, 0, ζ)": {"ζ = 0": [0, 0, 0, 81, 81, 84, 87, 97, 101, 101, 104, 156, 157, 157, 162, 215, 215, 221, 270, 272, 274, 274, 278, 278, 278, 287, 287, 291, 298, 330], "ζ = 1/2*": [60, 60, 61, 64, 64, 65, 85, 85, 87, 90, 113, 157, 157, 157, 162, 217, 217, 218, 272, 272, 273, 276, 276, 276, 277, 292, 292, 293, 303, 322], "ζ = 1": [65, 65, 66, 71, 73, 77, 77, 80, 80, 80, 134, 134, 135, 139, 173, 217, 219, 219, 270, 271, 271, 271, 273, 273, 274, 302, 302, 308, 323, 323]}}, "density_of_states": {"bin_width_cm-1": 20, "percent_of_modes": [0, 1, 7, 13, 9, 4, 2, 7, 5, 0, 9, 1, 0, 23, 9, 6, 2]}, "mean_frequency_cm-1": 185, "mean_frequency_by_element_cm-1": {"Mg": 250, "Mn": 163, "Se": 137}, "debye_temperature_of_the_mean_frequency_K": 354, "widest_gap_cm-1": 48, "branch_groups": [{"branches": 15, "range_cm-1": [0, 173], "kinetic_energy_percent": {"Se": 78, "Mg": 14}}, {"branches": 3, "range_cm-1": [215, 221], "kinetic_energy_percent": {"Mn": 58, "Se": 41}}, {"branches": 12, "range_cm-1": [269, 331], "kinetic_energy_percent": {"Mg": 82, "Se": 18}}], "zero_point_energy_meV_per_atom": 34.3, "vibrational_free_energy_meV_per_atom": {"50 K": 34, "100 K": 29, "200 K": 10, "298 K": -19, "600 K": -152, "1000 K": -387}, "vibrational_entropy_J_per_K_mol_atoms": {"50 K": 4.4, "100 K": 11.9, "200 K": 24.4, "298 K": 33.2, "600 K": 49.9, "1000 K": 62.5}, "isochoric_heat_capacity_J_per_K_mol_atoms": {"50 K": 7.4, "100 K": 14.5, "200 K": 21.0, "298 K": 23.0, "600 K": 24.4, "1000 K": 24.8}, "isochoric_specific_heat_at_298_K_J_per_g_K": 0.421, "mean_on_site_force_constant_N_per_m": {"Mg": 99, "Mn": 103, "Se": 114}, "rms_displacement_along_one_axis_at_298_K_Å": {"Mg": 0.125, "Mn": 0.125, "Se": 0.116}, "rms_displacement_along_one_axis_at_0_K_Å": {"Mg": 0.061, "Mn": 0.052, "Se": 0.047}, "rms_displacement_by_axis_at_298_K_Å": {"Mg": {"c": 0.125, "perpendicular to c": 0.125}, "Mn": {"c": 0.125, "perpendicular to c": 0.125}, "Se": {"c": 0.116, "perpendicular to c": 0.116}}}, "ground_state": {"method": "r²SCAN+rVV10", "program": "dft", "energy_above_hull_meV_per_atom": 31, "magnetic_order": "antiferromagnetic", "kind_of_order_is_decided_in_this_method": false}, "notes_on_the_results": {"notes": ["For the interpolation, each force constant, apart from the dipoles' part, which is summed by Ewald's method, is shared among its pair's periodic images, with weights that fall as the seventh power of their distance, and the shares are then adjusted to meet Born and Huang's conditions of rotational invariance and zero stress. That leaves the modes at the superlattice's own wavevectors as they were calculated.", "The zone's boundary is listed only where a wave doubles the cell. The softest mode there has 67% of its kinetic energy on Se, 21% on Mn and 12% on Mg, and moves the atoms mostly perpendicular to c. Mn moves furthest.", "The forces are those of its calculated antiferromagnetic order at 0 K.", "The dispersion's lines are in the reciprocal axes of the conventional cell, and run from Γ up to the wave that doubles the primitive cell. A point with * is interpolated, which is least sure for the lowest branches, and can make a real mode imaginary, or an imaginary one real. At ζ = 0 the longitudinal modes have their shift for that direction. The moments make some equivalent directions unlike. Each line is only one of those, and its indices don't say which.", "The remaining notes are on the crystal's structure and ground state.", "The magnetic order is undecided, since the lowest states are too close to rank with confidence.", "The gap depends on the order: in r²SCAN+rVV10 and on the same k-points, another state, with a net moment of 5.0 μB per formula unit, has a gap that is 0.21 eV narrower."]}, "run_times": {"this_property": ["r²SCAN+rVV10 single point, 280 runs (spin-polarised): from 14 s (20 atoms, 48 k-points) to 1.7 min (40 atoms, 24 k-points) on 16 vCPUs (AMD EPYC), summing to 3.1 h.", "PBEsol+U single point, 2 runs (20 atoms, spin-polarised): 53 s (24 k-points) and 2.8 min (96 k-points) on 4 vCPUs (Intel Xeon).", "PBEsol+U relaxation (20 atoms, 24 k-points, spin-polarised, 4 steps): 44 s on 4 vCPUs (AMD EPYC 9R45).", "PBEsol+U single point with band energies (20 atoms, 96 k-points, bands at 90 k-points, spin-polarised): 7.7 min on 4 vCPUs (Intel Xeon Platinum 8488C).", "PBEsol+U single point with band energies (20 atoms, 96 k-points, bands at 29 k-points, spin-polarised): 42 s on 16 vCPUs (AMD EPYC).", "PBEsol+U DFPT permittivity and Born charges with their ground state (20 atoms, 45 k-points, further k-points of its own for the field's response, spin-polarised): 2.5 min on 16 vCPUs (AMD EPYC).", "phonopy, phonon spectrum and thermal properties from given force constants (10 atoms): 3 s on 4 vCPUs (AMD EPYC).", "phonopy, phonon spectrum and thermal properties from given force constants (10 atoms): 18 s on 1 vCPU (Intel Xeon).", "phonopy, phonon density of states from given force constants (10 atoms): 7 s on 1 vCPU (Intel Xeon).", "phonopy, phonon dispersion from given force constants (10 atoms): 1 s on 1 vCPU (Intel Xeon).", "Together these used 51 vCPU-hours."]}}